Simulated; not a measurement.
{"formula": "CsRb2IrBr6", "space_group": "Pmmn", "property": "Mössbauer parameters", "of": {"nucleus": "193Ir"}, "method": {"name": "r²SCAN+rVV10", "program": "dft", "known_error": "These runs use's own PAW data, which differ from the ground state's."}, "notes": ["Spin–orbit coupling is left out, which can move the gradients at and beside Ir. In our tests it moved some heavy elements' by next to nothing, and Bi's in Bi₂Se₃ by over half.", "The remaining notes are on the crystal's structure and ground state.", "In our tests on compounds of Rh, Ir, Pd, Pt or Au with oxygen or a halogen, the gap in r²SCAN+rVV10 was typically 30 to 50% narrower than HSE06's, which may itself be too wide.", "With spin–orbit coupling a gap in r²SCAN+rVV10 is usually too narrow, so it needn't be nearer the real one than the gap without."], "structure": {"origin_choice": 2, "cell": {"a": 7.368, "b": 11.248, "c": 9.398}, "sites": [["Cs", "2a", 0.25, 0.25, 0.1679], ["Rb", "4e", 0.25, 0.0399, 0.6689], ["Ir", "2b", 0.25, 0.75, 0.3225], ["Br", "4e", 0.25, 0.5283, 0.3194], ["Br", "4f", 0.5106, 0.25, 0.8651], ["Br", "4f", 0.5154, 0.25, 0.484]], "relaxed_in": "r²SCAN+rVV10", "starting_structure": "a calculated one from the Alexandria database"}, "values": {"sites": {"Ir": {"isomer_shift_mm_per_s": -2.01, "quadrupole_splitting_mm_per_s": 0.17, "Vzz_1e21_V_per_m2": 1.13, "asymmetry": 0.05, "Vzz_axis": "along c"}}}, "ground_state": {"method": "r²SCAN+rVV10", "program": "dft", "energy_above_hull_meV_per_atom": 69, "magnetic_order": "none"}, "notes_on_the_results": {"notes": ["The parameters are for atoms at rest. Velocities are for the γ ray of 73 keV. The splitting has the sign of eQVzz, for the ground level's tabulated quadrupole moment Q of +751 mb (Stone, IAEA, INDC(NDS)-0833, 2021).", "By Löwdin's projections in the DFT code, Ir's d orbitals hold 7.78 electrons, and dxy + dx²−y² − (dxz + dyz)/2 − dz² is +0.03, with z along the axis of Vzz. These counts move charge from anions to cations, so they compare only between sites with like neighbours, and to about 0.03 electron. A positive imbalance makes Vzz more positive, but uneven p orbitals, which aren't counted, often outweigh it.", "The isomer shift is against Ir metal, from the density at the nucleus by a straight line that is fitted to the measured shifts of 7 sites. So few sites make the known error itself unsure, and five of them are complex ions, which we calculated in salts of our own choice."]}, "run_times": {"this_property": ["r²SCAN+rVV10 single point with electric field gradients (20 atoms, 48 k-points): 18 s on 4 vCPUs (Intel Xeon).", "r²SCAN+rVV10 single point (20 atoms, 48 k-points): 23 s on 16 vCPUs (Intel Xeon).", "Together these used 7.3 vCPU-minutes."]}}